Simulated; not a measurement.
{"formula": "Ca2Cu3O4Br2", "space_group": "I4/mmm", "property": "Bader charges", "method": {"name": "r²SCAN+U (U = 3 eV on Cu), with Bader's analysis of the density", "program": "our DFT code", "known_error": "In our tests on over 100 crystals, our DFT code's and VASP's mean charges of an element differed by 0.01 e in the median, and by about 0.3 e at most, in perchlorates, where our DFT code's match a calculation with all the electrons."}, "notes": ["A Bader charge is not an oxidation state: in a salt it's usually smaller, and in an alloy it also counts how the atoms share the space.", "Our own script averages the atoms' charges, and gives any maximum of the density on a bond between two like atoms of a non-metal or metalloid to those atoms.", "The remaining notes are on the crystal's structure and ground state.", "In our tests on ten oxides and oxychlorides of divalent Cu, the gap in r²SCAN with a U missed measured ones by 0.4 eV on average, and was from 1.0 too narrow to 0.4 too wide.", "r²SCAN+U can choose the wrong magnetic order, or give one to a crystal that really has none."], "caution": "The crystal's structure or ground state is in some doubt; see the notes after the results.", "structure": {"cell": {"a": 5.425, "c": 12.572}, "sites": [["Ca", "4e", 0, 0, 0.3744], ["Cu", "2a", 0, 0, 0], ["Cu", "4c", 0, 0.5, 0], ["O", "8h", 0.2558, 0.2558, 0], ["Br", "4d", 0, 0.5, 0.25]], "relaxed_in": "r²SCAN+U (U = 3 eV on Cu)", "starting_structure": "a calculated one from the Open Quantum Materials Database"}, "values": {"mean_charges_e": {"Ca": 1.6, "Cu": 1.13, "O": -1.25, "Br": -0.8}, "mean_basin_volumes_Å3": {"Ca": 13.1, "Cu": 11.3, "O": 12.8, "Br": 36.8}}, "ground_state": {"method": "r²SCAN+U", "program": "our DFT code", "energy_above_hull_meV_per_atom": 22, "magnetic_order": "ferrimagnetic", "kind_of_order_is_decided_in_this_method": false}, "notes_on_the_results": {"notes": ["The remaining notes are on the crystal's structure and ground state.", "The magnetic order is undecided, since the lowest states are too close to rank with confidence.", "The gap depends on the order: in r²SCAN+U and on the same k-points, another state, with opposed spins and no net moment, has a gap that is 0.05 eV narrower."]}, "run_times": {"this_property": ["Our DFT code, r²SCAN+U single point with Bader charges (11 atoms, 200 k-points, spin-polarised): 74 s on 4 vCPUs (Intel Xeon)."]}}